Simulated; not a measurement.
{"formula": "Cu3SbSe3", "space_group": "Pnma", "property": "relaxed structure and ground state", "method": {"name": "revPBE+D3", "program": "dft", "in_general": "The crystal is relaxed with density functional theory in a plane-wave PAW code, using revPBE+D3, with spin. That is revPBE, a GGA functional, with the D3(BJ) correction for dispersion forces. DFT starts from a learned potential's guess (PET-MAD or PET-OMat) where that lies near the starting structure, and from the starting structure too where the guess goes far. A few collinear magnetic orders are tried wherever a moment survives, and the relaxation keeps the starting symmetry unless such an order lowers it. All this is at 0 K, for perfectly ordered crystals, without zero-point energy, spin–orbit coupling or a Hubbard U."}, "values": {"volume_Å3_per_atom": 18.47, "density_g_per_cm3": 7.05, "formation_energy_eV_per_atom": -0.061, "band_gap_eV": 0.31, "least_direct_gap_eV": 0.31, "magnetic_order": "none"}, "structure": {"cell": {"a": 7.695, "b": 10.245, "c": 6.562}, "sites": [["Cu", "4c", 0.0947, 0.25, 0.0681], ["Cu", "8d", 0.0867, 0.048, 0.3231], ["Sb", "4c", 0.2545, 0.25, 0.5759], ["Se", "4c", -0.0535, 0.25, 0.3953], ["Se", "8d", 0.1499, 0.0651, 0.8428]], "relaxed_in": "revPBE+D3", "starting_structure": "a measured one from the Crystallography Open Database", "before_relaxation": {"space_group": "Pnma", "cell": {"a": 7.986, "b": 10.614, "c": 6.837}, "sites": [["Cu", "4c", 0.1912, 0.25, 0.0691], ["Cu", "8d", 0.0913, 0.0427, 0.2554], ["Sb", "4c", 0.2511, 0.25, 0.6115], ["Se", "4c", 0.006, 0.25, 0.3643], ["Se", "8d", 0.1611, 0.0658, 0.8447]]}}, "measured": ["Measured at an unlisted temperature: a = 7.986 Å, b = 10.614 Å and c = 6.837 Å (Pfitzner, Zeitschrift für anorganische und allgemeine Chemie 621, 685, 1995; COD 1536567). The relaxed volume is 10.7% smaller. In the measured cell, the relaxed fractional coordinates put the farthest atom 0.77 Å from its measured place. One Sb atom's nearest Cu in the measured crystal lies at 3.16 Å, and in the relaxed one those two lie 3.46 Å apart. One Sb atom's 3 nearest Se in the measured crystal lie at a mean of 2.61 Å, and in the relaxed one the same atoms lie at a mean of 2.68 Å. Either the calculation or the measurement may be at fault, since published coordinates are often much less sure than the cell."], "notes_on_the_results": {"notes": ["Relaxed Cu₃SbSe₃: space group Pnma, 28 atoms in the primitive cell, 18.47 Å³ per atom, 7.05 g/cm³", "Neighbours: Cu1 has 4 Se (1 at 2.43, 2 at 2.44 and 1 at 2.72 Å), 2 Cu at 2.66 Å and 1 Sb at 2.78 Å [CuSe₄, with angles of 83, 102, 113 and 128°]. Cu2 has 4 Se (3 at 2.34 to 2.42 and 1 at 3.19 Å), 2 Cu at 2.66 and 2.85 Å and 1 Sb at 2.95 Å [CuSe₄, with angles of 72 to 144°; 1 more Se at 3.45 Å]. Sb has 4 Se (1 at 2.65, 2 at 2.70 and 1 at 3.43 Å) and 3 Cu (1 at 2.78 and 2 at 2.95 Å) [SbSe₄, with angles of 89, 91 and 135°; 4 more Se at 3.62 to 3.65 Å]. Se1 has 4 Cu (2 at 2.38, 1 at 2.43 and 1 at 2.72 Å) and 2 Sb at 2.65 and 3.43 Å. Se2 has 4 Cu (3 at 2.34 to 2.44 and 1 at 3.19 Å) and 1 Sb at 2.70 Å.", "DFT ends in this structure both from the starting structure and from a learned potential's guess.", "Formation energy: −0.061 eV per atom, from fcc Cu (space group Fm-3m), rhombohedral Sb (space group R-3m) and trigonal Se (space group P3_121).", "Magnetism: no moments survive from a start with parallel spins.", "Band gap (revPBE+D3): 0.31 eV, direct, at Γ."]}, "run_times": {"this_calculation": ["The learned potential PET-MAD, first guess at the structure, which DFT may not use (28 atoms): 16 s on 4 vCPUs (AMD EPYC).", "revPBE+D3 single point, 7 runs (28 atoms): from 16 s (24 k-points, light settings) to 49 s (96 k-points) on 4 vCPUs (AMD EPYC), summing to 4.2 min.", "revPBE+D3 relaxation, 2 runs (28 atoms): 25 s (36 k-points, 12 steps) and 73 s (24 k-points, 9 steps) on 16 vCPUs (AMD EPYC).", "revPBE+D3 single point with band energies (28 atoms, 54 k-points, bands at 72 k-points): 26 s on 16 vCPUs (AMD EPYC).", "revPBE+D3 single point with band energies, 2 runs (28 atoms, 54 k-points): 29 s (bands at 7 k-points) and 33 s (bands at 11 k-points) on 4 vCPUs (AMD EPYC).", "s-dftd3, D3 dispersion energies at several volumes (28 atoms): 1 s on 4 vCPUs (Intel Xeon).", "Together these used 55 vCPU-minutes."]}}